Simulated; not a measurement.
{"formula": "Rh2VSn", "space_group": "I4/mmm", "property": "relaxed structure and ground state", "method": {"name": "OFR2", "program": "VASP 6.6.1", "in_general": "The crystal is relaxed with density functional theory in VASP, a plane-wave PAW code, using OFR2, a meta-GGA functional that takes the density's Laplacian in place of the orbitals' kinetic energy, with spin. DFT starts from a learned potential's guess (PET-MAD or PET-OMat) where that lies near the starting structure, and from the starting structure too where the guess goes far. A few collinear magnetic orders are tried wherever a moment survives, and the relaxation keeps the starting symmetry unless such an order lowers it. All this is at 0 K, for perfectly ordered crystals, without zero-point energy, spin–orbit coupling, a Hubbard U or long-range dispersion forces. VASP gives the energies, forces and stresses, and our own optimiser moves the atoms and the cell, with the stress corrected for the finite cutoff. In our tests 14 of 17 magnets with up to four atoms gave a result, for 4 to 38 core-hours each, and most larger ones hadn't after three hours on 16 CPUs. Its stress missed its energy's slope by enough to move the volumes of elemental H, Mn and Fe by 4 to 5%, and its forces on Zr were noisy by up to 0.08 eV/Å. Two elements that it doesn't take here converged in it to energies that seem too low by over 0.1 eV per atom, and a compound could do the same.", "caveats": ["In our tests this functional took one or more elements, which it isn't run on, to energies that seem too low by over 0.1 eV per atom. A compound could do the same."]}, "structure": {"cell": {"a": 4.044, "c": 7.289}, "sites": [["Rh", "4d", 0, 0.5, 0.25], ["V", "2a", 0, 0, 0], ["Sn", "2b", 0, 0, 0.5]], "relaxed_in": "OFR2", "starting_structure": "a measured one from the Crystallography Open Database", "before_relaxation": {"space_group": "I4/mmm", "cell": {"a": 4.062, "c": 7.291}, "sites": [["Rh", "4d", 0, 0.5, 0.25], ["V", "2a", 0, 0, 0], ["Sn", "2b", 0, 0, 0.5]]}}, "values": {"volume_Å3_per_atom": 14.9, "density_g_per_cm3": 10.46, "formation_energy_eV_per_atom": -0.429, "band_gap_eV": 0.0, "magnetic_order": "antiferromagnetic", "net_spin_moment_μB_per_formula_unit": 0.0, "largest_atomic_spin_moment_μB": 1.26}, "measured": ["Measured at an unlisted temperature: a = 4.062 Å and c = 7.291 Å (Suits, Solid State Communications 18, 423, 1976; COD 1522974). The relaxed volume is 0.9% smaller."], "notes_on_the_results": {"notes": ["Relaxed Rh₂VSn: space group I4/mmm, 4 atoms in the primitive cell, 14.90 Å³ per atom, 10.46 g/cm³", "Neighbours: Rh has 4 V at 2.72 Å, 4 Sn at 2.72 Å and 4 Rh at 2.86 Å [cuboctahedron]. V has 8 Rh at 2.72 Å and 4 Sn at 2.86 Å [cuboctahedron]. Sn has 8 Rh at 2.72 Å and 4 V at 2.86 Å [cuboctahedron].", "Formation energy: −0.429 eV per atom, from fcc Rh (space group Fm-3m), bcc V (space group Im-3m) and grey Sn (space group Fd-3m).", "Magnetism: undecided, since the lowest states are too close to rank with confidence. One has a net moment of 1.4 μB per formula unit, and the results here are for another, which is antiferromagnetic, with no net moment. Spins are parallel out to 4.04 Å, and opposed in half of the V–V pairs at 4.63 Å and in none at 5.72 Å. The spins form (001) layers 3.6 Å apart, two up and two down. The moments within atomic spheres, whose radii are about 0.4 of each atom's shortest bond and so grow with it, are V ±1.26 μB.", "This is the lowest state found from nine collinear starts. On the structure relaxed from parallel spins, rougher runs with fewer k-points give the states these energies in meV per V, by the share of V–V pairs that are opposed: this order (none at 4.06 Å, half at 4.62 Å and all at 7.24 Å), −5.1; parallel, 0; half at 4.06 Å, half at 4.62 Å and none at 7.24 Å, +4.3; none at 4.06 Å, all at 4.62 Å and none at 7.24 Å, +5.0; all at 4.06 Å, half at 4.62 Å and all at 7.24 Å, +13.3. With each relaxed and with the full k-points, this state lies 2.4 meV per V below parallel spins. The list leaves out further states, from +6.0 up.", "Band gap (OFR2): none, so it is a metal. The density of states at the Fermi level, averaged over about 0.1 eV, is 0.89 per eV per atom."]}, "run_times": {"this_calculation": ["VASP, OFR2 single point, 5 runs (light settings): from 44 s (4 atoms, 432 k-points) to 5.3 min (8 atoms, 216 k-points, spin-polarised) on 4 vCPUs, summing to 13 min.", "VASP, OFR2 single point, 9 runs (spin-polarised): from 3.7 min (8 atoms, 216 k-points, light settings) to 73 min (16 atoms, 512 k-points) on 16 vCPUs, summing to 2.3 h.", "VASP, OFR2 single point (8 atoms, 1,024 k-points, spin-polarised): 31 min on 32 vCPUs (AMD EPYC).", "The learned potential PET-OMat, finite-difference Hessian to precondition DFT's relaxation, 6 runs: from 7 s (4 atoms) to 10 s (16 atoms) on 4 vCPUs (AMD EPYC), summing to 49 s.", "VASP, OFR2 relaxation, 4 runs (spin-polarised): from 11 min (4 atoms, 400 k-points, 4 steps) to 29 min (4 atoms, 2,025 k-points, 4 steps) on 16 vCPUs (AMD EPYC), summing to 79 min.", "VASP, OFR2 relaxation, 2 runs (spin-polarised): 38 min (8 atoms, 1,024 k-points, 3 steps) and 82 min (16 atoms, 512 k-points, 4 steps) on 32 vCPUs (AMD EPYC).", "VASP, OFR2 single point with band energies (16 atoms, 512 k-points, bands at 78 k-points, spin-polarised): 22 min on 32 vCPUs (AMD EPYC).", "Together these used 150 vCPU-hours."]}}